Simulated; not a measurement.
{"formula": "MgICl", "space_group": "C2/m", "property": "orbital make-up of the electronic states", "method": {"name": "r²SCAN+rVV10, with Löwdin's projections of the states", "program": "our DFT code", "known_error": "In our tests on 61 crystals, our DFT code and VASP agreed within 0.05 eV on a centre and 1 point on a share nine times in ten, but another choice of orbitals often changes a share by 10 to 60% of itself, and typically moves a centre by 0.1 eV, or by 0.3 for an early metal's d and 0.7 for a metal's p."}, "notes": ["Our DFT code projects the states on free atoms' orbitals, made orthogonal by Löwdin's method, and our own script averages over energy, so counts and shares are approximate.", "A shell's centre is the mean energy of the middle 80% of its filled states, over all its element's atoms, and its marks are the means around their 10% and 90% points. Its count includes its share of the bonds, so a formally empty shell has one too.", "Energies are from the valence-band top, and states are counted down to −17 eV. A shell may have gaps between its marks, so its centre is a mean and needn't be a level. Weight in a distant band can pull a mark far out, and the centre too.", "The shares of the highest filled and the lowest empty state are means over any states that are degenerate with them. Those within 0.3 eV can differ, since a flatter band nearby can outweigh that state.", "These states are calculated without spin–orbit coupling, which would split I 5p.", "The remaining notes are on the crystal's structure and ground state.", "The gap of a halide in r²SCAN+rVV10 is typically 25 to 35% too narrow, by our tests.", "With spin–orbit coupling a gap in r²SCAN+rVV10 is usually too narrow, so it needn't be nearer the real one than the gap without."], "caution": "Some of these results are doubtful; see the notes after them.", "values": {"filled_shells": {"I 5p": {"electrons_per_atom": 5.6, "centre_eV": -1.55, "lower_mark_eV": -3.3, "upper_mark_eV": -0.6}, "Cl 3p": {"electrons_per_atom": 5.7, "centre_eV": -3.33, "lower_mark_eV": -4.5, "upper_mark_eV": -1.9}}, "shares_within_0.3_eV_of_the_valence_band_top_percent": {"I 5p": 98, "Cl 3p": 1, "the rest": 2}, "shares_within_0.3_eV_of_the_conduction_band_bottom_percent": {"I 5p": 9, "Cl 3p": 5, "the rest": 85}, "shares_of_the_highest_filled_state_percent": {"I 5p": 99, "the rest": 1}, "shares_of_the_lowest_empty_state_percent": {"I 5p": 6, "Cl 3p": 3, "the rest": 90}}, "structure": {"cell": {"a": 13.783, "b": 3.945, "c": 6.65, "beta": 109.84}, "sites": [["Mg", "4i", 0.2505, 0, 0.2364], ["I", "4i", 0.3852, 0, 0.6761], ["Cl", "4i", 0.1518, 0, 0.8451]], "relaxed_in": "r²SCAN+rVV10", "starting_structure": "a calculated one from the Alexandria database"}, "ground_state": {"method": "r²SCAN+rVV10", "program": "our DFT code", "energy_above_hull_meV_per_atom": 21, "magnetic_order": "none"}, "notes_on_the_results": {"notes": ["The rest of the states lies in shells that aren't named, such as most elements' outer s, or in no orbital, as between the atoms. At the conduction-band bottom it is so large that the named shells are a poor description. Most metals' empty p shells aren't projected on, so their neighbours' counts and shares take in part of that weight."]}, "run_times": {"this_property": ["Our DFT code, r²SCAN+rVV10 single point with density of states (6 atoms, 196 k-points, 2,025-point k-mesh for the density of states): 22 s on 16 vCPUs (Intel Xeon)."]}}